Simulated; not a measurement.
{"formula": "SrPt6B2", "space_group": "P6/mmm", "property": "relaxed structure and formation energy", "method": {"name": "r²SCAN", "program": "our DFT code", "known_error": "On alloys and other crystals with few anions or none in our tests, it missed measured formation enthalpies by 0.05 eV per atom and volumes by 1.5% on average. Its competing phases and elements may have used any of our builds. Put on one zero, their energies agreed within 0.13 meV per atom in nine of ten, but about one magnetic run in fifty ended in another state."}, "notes": ["A learned potential took the relaxation's first steps, and DFT finished it. No distortion of lower symmetry was looked for, except any that an order of spins or orbitals brings, so the crystal may be unstable against one.", "The values with spin–orbit coupling rest on a further run, with no atom moved. All the others leave it out. In our tests on six compounds, our DFT code and VASP differed by 0.01 eV per atom on average in the coupling's effect on the formation energy.", "The hull is built from a list of measured and predicted phases of these elements, in the same method. Most of those were relaxed by a learned potential and then loosely by DFT, which in a few left the potential's cell as it was.", "In our tests the cohesive energies of 22 transition metals missed by 0.4 eV per atom on average, and a compound carries its elements' errors in proportion.", "The states at the Fermi level are averaged over about 0.1 eV.", "The formation energy is relative to fcc Sr (ferromagnetic in r²SCAN, unlike the real metal; the moments lower that metal by about 8 meV per Sr atom), fcc Pt and α-rhombohedral B.", "Our list of phases has no other structure of this formula, so none was compared."], "values": {"formation_energy_eV_per_atom": -0.614, "energy_above_hull_meV_per_atom": 0, "cohesive_energy_eV_per_atom": 5.98, "band_gap_eV": 0.0, "states_at_fermi_level_per_eV_per_atom": 0.28, "unenhanced_sommerfeld_coefficient_mJ_per_K2_per_mol_of_atoms": 0.66, "density_g_per_cm3": 14.07, "volume_Å3_per_atom": 16.78, "magnetic_order": "none", "formation_energy_with_spin_orbit_eV_per_atom": -0.573, "band_gap_with_spin_orbit_eV": 0.0, "states_at_fermi_level_with_spin_orbit_per_eV_per_atom": 0.28, "dimensions_of_bonding": 3, "is_polar": false, "nearest_neighbours_Å": {"Pt–B": 2.14, "Sr–Pt": 3.13}, "neighbours": {"Sr": "12 Pt at 3.13 Å", "Pt": "2 B at 2.14 Å (99° apart), 6 Pt (1 at 2.70, 1 at 2.78 and 4 at 2.82 Å) and 2 Sr at 3.13 Å", "B": "6 Pt at 2.14 Å [BPt₆ trigonal prism]"}, "lowest_mixture_of_other_formulas": [{"formula": "SrPt4B", "space_group": "Pnma", "share_of_atoms": 0.667, "formation_energy_eV_per_atom": -0.705, "structure_is_by_analogy": true}, {"formula": "Pt2B", "space_group": "Pnnm", "share_of_atoms": 0.333, "formation_energy_eV_per_atom": -0.285, "structure_is_by_analogy": true}], "energy_above_that_mixture_meV_per_atom": -49}, "structure": {"cell": {"a": 5.64, "c": 5.482}, "sites": [["Sr", "1a", 0, 0, 0], ["Pt", "6i", 0.5, 0, 0.2465], ["B", "2d", "1/3", "2/3", 0.5]], "relaxed_in": "r²SCAN", "before_relaxation": {"source": "a guess, made by putting other elements into another crystal's structure, and relaxing or resizing it with learned potentials", "space_group": "P6/mmm", "cell": {"a": 5.652, "c": 5.467}, "sites": [["Sr", "1a", 0, 0, 0], ["Pt", "6i", 0.5, 0, 0.2462], ["B", "2d", "1/3", "2/3", 0.5]]}}, "notes_on_the_results": {"notes": ["The relaxed crystal is itself among the listed phases, one built by analogy with a form of LaPt₆B₂.", "No lower state came from starting with parallel spins.", "Its electrons could fill whole bands, but these overlap the next by at least 1.85 eV."]}, "run_times": {"relaxation_and_ground_state": ["The learned potential PET-MAD, first guess at the structure, which DFT may not use (9 atoms): 17 s on 4 vCPUs (Intel Xeon).", "Our DFT code, r²SCAN single point, 5 runs (9 atoms): from 8 s (80 k-points, spin-polarised) to 12 s (9×9×9 k-mesh) on 4 vCPUs (AMD EPYC), summing to 48 s.", "Our DFT code, r²SCAN relaxation (9 atoms, 7×7×7 k-mesh, 4 steps): 10 s on 4 vCPUs (AMD EPYC).", "Our DFT code, r²SCAN relaxation (9 atoms, 9×9×9 k-mesh, 4 steps): 8 s on 16 vCPUs (AMD EPYC).", "Our DFT code, r²SCAN single point with band energies (9 atoms, 7×7×7 k-mesh, bands at 133 k-points): 15 s on 4 vCPUs (AMD EPYC).", "Our DFT code, r²SCAN single point with density of states (9 atoms, 150 k-points, 1,200-point k-mesh for the density of states): 16 s on 4 vCPUs (AMD EPYC).", "Our DFT code, r²SCAN+SOC single point with density of states (9 atoms, 150 k-points, 1,200-point k-mesh for the density of states): 19 s on 16 vCPUs (AMD EPYC).", "Together these used 14 vCPU-minutes."]}}